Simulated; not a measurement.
{"formula": "Zn2HfO4", "space_group": "C2/m", "property": "shifts of the vibrations at Γ with pressure", "method": {"name": "harmonic modes at Γ, from force constants by perturbation theory in r²SCAN, in cells with 2% less and more volume, with the shape and atoms relaxed", "program": "The DFT code, with our own scripts for the modes and their slopes", "known_error": "In our tests on 14 insulators without moments, half of 62 measured slopes, all under 10 cm⁻¹ per GPa, were met within 0.4, and nine in ten within 1.1."}, "notes": ["A Grüneisen parameter is −d ln ν/d ln V, and a slope is that times the frequency over the bulk modulus, both at zero pressure and 0 K.", "In our tests, two codes' Grüneisen parameters differed by up to 0.15 for lines above 170 cm⁻¹, and mostly by up to 0.4 for those from 90 to 150, and none under 90 was compared. For a line near 90 cm⁻¹ that pressure softens fast, they were −5.9 and −4.4.", "Polar modes are taken at their transverse frequencies.", "The cell's angles change too, so the axes' changes needn't add up to the volume's.", "The values leave out spin–orbit coupling.", "The remaining notes are on the crystal's structure and ground state.", "The gap in r²SCAN is typically 20 to 30% too narrow, by our tests."], "caution": "Some of these results are doubtful; see the notes after them.", "values": {"highest_mode_slope_cm-1_per_GPa": null, "highest_mode_gruneisen_parameter": null, "least_gruneisen_parameter_of_modes_from_50_cm-1": null, "modes": [{"frequency_cm-1": 84, "symmetry": "Ag", "allowed_in": "Raman", "gruneisen_parameter": null, "slope_cm-1_per_GPa": null, "kinetic_energy_and_motion": "Zn 75%, O 25%"}, {"frequency_cm-1": 94, "symmetry": "Au", "allowed_in": "infrared", "gruneisen_parameter": -1.1, "slope_cm-1_per_GPa": -1.3, "kinetic_energy_and_motion": "Zn 48%, Hf 45%"}, {"frequency_cm-1": 143, "symmetry": "Bg", "allowed_in": "Raman", "gruneisen_parameter": -0.2, "slope_cm-1_per_GPa": -0.3, "kinetic_energy_and_motion": "Zn 92%"}, {"frequency_cm-1": 153, "symmetry": "Bu", "allowed_in": "infrared", "gruneisen_parameter": 0.0, "slope_cm-1_per_GPa": -0.1, "kinetic_energy_and_motion": "Zn 49%, O 36%"}, {"frequency_cm-1": 206, "symmetry": "Ag", "allowed_in": "Raman", "gruneisen_parameter": 0.93, "slope_cm-1_per_GPa": 2.3, "kinetic_energy_and_motion": "O 60%, Zn 40%"}, {"frequency_cm-1": 236, "symmetry": "Bu", "allowed_in": "infrared", "gruneisen_parameter": 0.21, "slope_cm-1_per_GPa": 0.6, "kinetic_energy_and_motion": "Hf 50%, Zn 43%"}, {"frequency_cm-1": 255, "symmetry": "Bu", "allowed_in": "infrared", "gruneisen_parameter": 1.09, "slope_cm-1_per_GPa": 3.3, "kinetic_energy_and_motion": "O 56%, Hf 36%"}, {"frequency_cm-1": 279, "symmetry": "Ag", "allowed_in": "Raman", "gruneisen_parameter": 1.3, "slope_cm-1_per_GPa": 4.3, "kinetic_energy_and_motion": "Zn 80%, O 20%"}, {"frequency_cm-1": 296, "symmetry": "Au", "allowed_in": "infrared", "gruneisen_parameter": 1.14, "slope_cm-1_per_GPa": 4.0, "kinetic_energy_and_motion": "O 86%"}, {"frequency_cm-1": 371, "symmetry": "Bu", "allowed_in": "infrared", "gruneisen_parameter": null, "slope_cm-1_per_GPa": null, "kinetic_energy_and_motion": "O 79%, Zn 21%; stretches Zn–O"}, {"frequency_cm-1": 392, "symmetry": "Ag", "allowed_in": "Raman", "gruneisen_parameter": 1.02, "slope_cm-1_per_GPa": 4.8, "kinetic_energy_and_motion": "O 100%"}, {"frequency_cm-1": 440, "symmetry": "Au", "allowed_in": "infrared", "gruneisen_parameter": 0.85, "slope_cm-1_per_GPa": 4.4, "kinetic_energy_and_motion": "O 90%; stretches Zn–O"}, {"frequency_cm-1": 440, "symmetry": "Bg", "allowed_in": "Raman", "gruneisen_parameter": 0.73, "slope_cm-1_per_GPa": 3.8, "kinetic_energy_and_motion": "O 99%"}, {"frequency_cm-1": 448, "symmetry": "Bu", "allowed_in": "infrared", "gruneisen_parameter": 1.18, "slope_cm-1_per_GPa": 6.2, "kinetic_energy_and_motion": "O 93%; stretches Zn–O"}, {"frequency_cm-1": 483, "symmetry": "Bg", "allowed_in": "Raman", "gruneisen_parameter": 0.98, "slope_cm-1_per_GPa": 5.6, "kinetic_energy_and_motion": "O 93%; stretches Zn–O"}, {"frequency_cm-1": 590, "symmetry": "Bu", "allowed_in": "infrared", "gruneisen_parameter": 1.0, "slope_cm-1_per_GPa": 7.0, "kinetic_energy_and_motion": "O 96%; stretches Zn–O"}, {"frequency_cm-1": 616, "symmetry": "Ag", "allowed_in": "Raman", "gruneisen_parameter": null, "slope_cm-1_per_GPa": null, "kinetic_energy_and_motion": "O 97%; stretches Zn–O"}, {"frequency_cm-1": 737, "symmetry": "Ag", "allowed_in": "Raman", "gruneisen_parameter": null, "slope_cm-1_per_GPa": null, "kinetic_energy_and_motion": "O 98%; stretches Zn–O"}], "bulk_modulus_GPa": 85, "percent_change_of_axes_for_1_percent_of_volume": {"a": 0.76, "b": 0.17, "c": -0.1}}, "structure": {"cell": {"a": 11.036, "b": 3.248, "c": 5.208, "beta": 107.43}, "sites": [["Zn", "4i", 0.3345, 0, 0.4068], ["Hf", "2a", 0, 0, 0], ["O", "4i", 0.1448, 0, 0.3671], ["O", "4i", 0.4151, 0, 0.1344]], "relaxed_in": "r²SCAN", "starting_structure": "a calculated one from the Alexandria database"}, "ground_state": {"method": "r²SCAN", "program": "dft", "energy_above_hull_meV_per_atom": 68, "magnetic_order": "none"}, "notes_on_the_results": {"notes": ["The lines at 84, 371, 616 and 737 cm⁻¹ move too unevenly on the two sides to have a single slope. Squeezing and stretching give Grüneisen parameters of 4.84 and 0.41 at 84 cm⁻¹; −0.07 and 0.65 at 371 cm⁻¹; 0.38 and 0.97 at 616 cm⁻¹; 0.30 and 0.68 at 737 cm⁻¹. Any other figure for such a line is the mean of the two sides', and counts as no value.", "A separate calculation of its harmonic spectrum, by frozen waves, found no imaginary mode at its own wavevectors."]}, "run_times": {"this_property": ["r²SCAN relaxation in a fixed cell, 9 runs (7 atoms, 432 k-points): from 8 s (2 steps) to 16 s (5 steps) on 16 vCPUs (AMD EPYC), summing to 1.7 min.", "r²SCAN DFPT Γ-point phonons with their ground state, 3 runs (7 atoms, 120 k-points): 8 to 14 s each on 16 vCPUs, summing to 35 s.", "Together these used 36 vCPU-minutes."]}}